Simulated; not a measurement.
{"material": "amorphous Hf₆₄Lu₃₀Ti₆ oxide", "nominal_atomic_percent": {"Hf": 22.46, "Lu": 10.53, "O": 64.91, "Ti": 2.11}, "how_its_cells_were_made": "The learned potential PET-MAD-S 1.6 cooled 6 melts of about 98 atoms (starting temperature 4000 to 4500 K) at 97 to 270 K/ps, with its pressure corrected to DFT's, to 45% of their starting temperature, and then to 300 K in a few ps. VASP, in r²SCAN+rVV10 without spin, then relaxed each glass's atoms and volume at 0 K. Springs kept the hot anions from pairing. So fast a quench leaves more disorder than a real glass has, and the composition may really crystallise or unmix.", "cell": "Number 5 of 5. One cell's values scatter about the glass's.", "atoms_in_the_cell": {"Hf": 22, "Lu": 10, "O": 63, "Ti": 2}, "structure": {"method": "A learned potential's quench, last relaxed in r²SCAN+rVV10 by our DFT code.", "cubic_cell_side_angstrom": 10.793, "positions_angstrom": {"Hf": [[9.59, 10.49, 4.61], [0.81, 2.45, 3.34], [3.28, 5.36, 3.39], [8.94, 3.52, 9.56], [1.77, 10.44, 7.19], [1.47, 6.47, 6.84], [6.17, 4.49, 0.97], [8.49, 2.18, 2.06], [7.16, 10.09, 0.13], [9.83, 8.38, 1.65], [9.09, 9.85, 7.99], [1.6, 7.88, 4.09], [5.88, 0.41, 2.94], [4.87, 7.94, 1.07], [10.26, 6.4, 9.24], [3.26, 2.67, 1.11], [5.94, 3.55, 3.92], [0.67, 5.12, 1.26], [5.35, 2.25, 9.31], [4.59, 4.9, 6.82], [9.18, 7.3, 4.65], [2.23, 3.29, 8.85]], "Lu": [[2.27, 10.48, 2.16], [3.22, 2.07, 5.49], [7.22, 1.82, 6.17], [1.62, 8.78, 10.09], [5.04, 10.02, 8.36], [7.0, 7.2, 9.2], [7.95, 5.16, 6.78], [10.62, 2.26, 6.77], [6.88, 9.04, 5.7], [0.02, 0.87, 10.41]], "O": [[7.6, 0.25, 4.6], [1.62, 6.41, 2.68], [2.06, 8.68, 6.11], [2.67, 5.05, 7.65], [0.18, 2.64, 8.95], [6.42, 2.39, 2.21], [9.05, 5.25, 4.87], [7.71, 0.33, 1.75], [9.33, 2.13, 0.24], [1.95, 1.79, 7.35], [5.89, 1.16, 7.62], [8.7, 8.87, 3.42], [3.61, 0.07, 6.27], [8.67, 3.18, 7.49], [0.31, 10.26, 8.63], [9.55, 6.52, 2.63], [3.1, 8.79, 0.8], [10.23, 4.79, 10.5], [2.94, 9.78, 8.73], [6.36, 3.95, 5.98], [8.05, 3.11, 3.95], [10.29, 3.86, 2.44], [6.96, 3.29, 9.89], [8.71, 10.74, 9.75], [9.98, 1.22, 3.23], [4.07, 4.12, 4.92], [2.87, 6.39, 5.16], [1.01, 3.15, 5.17], [8.28, 8.39, 0.48], [4.67, 3.61, 10.74], [1.43, 1.57, 1.26], [4.93, 8.51, 6.61], [0.45, 0.28, 5.73], [4.26, 3.23, 7.81], [4.13, 0.95, 1.89], [0.26, 7.12, 0.36], [0.35, 9.82, 0.75], [9.02, 0.7, 6.69], [5.85, 9.46, 1.78], [5.95, 5.93, 7.77], [8.14, 4.13, 1.27], [9.15, 7.94, 8.71], [10.68, 5.41, 7.51], [6.8, 5.23, 3.01], [7.11, 9.32, 7.84], [0.23, 6.99, 5.31], [5.98, 6.31, 0.21], [0.34, 9.22, 3.33], [5.34, 1.73, 4.59], [3.18, 1.9, 9.89], [4.56, 4.01, 2.38], [2.32, 1.22, 3.78], [7.49, 7.04, 5.66], [5.37, 9.8, 4.37], [8.37, 5.48, 8.97], [5.69, 8.7, 10.03], [9.23, 8.98, 5.98], [3.06, 9.11, 3.65], [4.39, 6.71, 2.56], [2.07, 3.89, 2.46], [5.73, 0.49, 10.13], [1.22, 7.35, 8.59], [1.98, 4.22, 10.71]], "Ti": [[8.64, 4.85, 3.11], [3.92, 9.31, 5.36]]}}, "density": {"method": "The volume that VASP's r²SCAN+rVV10 gave after the learned potential's quench.", "known_error": "It was 4% from the measured density (root mean square) in 45 oxide glasses and dense films.", "g_per_cm3": 8.95}, "thermal_conductivity": {"method": "Calculated by the harmonic theory of Allen and Feldman, in r²SCAN+rVV10 without spin, by our plane-wave PAW DFT code. That relaxed the cell's atoms again at its volume, to 0.003 eV/Å, and found its force constants by perturbation theory, at 500 eV and Γ. They were interpolated to 4×4×4 wavevectors, with the long-ranged forces of the Born charges. A mode's diffusivity sums its couplings to the others by the heat flux, and we gave that sum's delta function a Gaussian's standard deviation of 1.1 meV, which is four spacings of the lower half of the modes. The modes have Bose–Einstein statistics, and the structure is frozen at every temperature. Anharmonicity, the long free paths of sound waves, any electrons' heat and a film's interfaces are left out.", "known_error": "It usually reads low, and it failed its check on films. For about 55 bulk oxide glasses at room temperature, it gave a median 0.8 of the measured value, and 0.65 to 1.1 for eight in ten. About a quarter of those were measured as diffusivities, which we multiplied by our own heat capacities. For 19 oxide and nitride films the median was 0.8 too, but that range was 0.5 to 1.6, and it predicted the changes between one laboratory's films no better than assuming none. In–Zn and In–Ga–Zn oxides read 0.45 to 0.75, and no oxide of Hf or Zr could be checked. Other temperatures are nearly unchecked, and the cold values can be much lower still, as Si₃N₄'s was at 100 K.", "at_300_k_w_per_m_k": 0.793, "along_x_y_and_z_at_300_k_w_per_m_k": [0.886, 0.733, 0.76], "by_temperature_w_per_m_k": {"100 K": 0.399, "150 K": 0.544, "200 K": 0.655, "250 K": 0.735, "300 K": 0.793, "400 K": 0.865, "500 K": 0.905, "600 K": 0.929}}, "dielectric_response": {"method": "Perturbation theory in r²SCAN+rVV10 by our DFT code, on a shifted 2×2×2 mesh, with the ions' part from the harmonic modes at Γ. One soft mode can dominate that part in a cell.", "known_error": "These weren't themselves checked against measurements. In 356 oxide cells both constants were a median 2% above those of a method in VASP, whose static constant erred by about 25% against measured oxides. That one was 1.6 to 1.8 times too high for five of nine films with much La or Zr, and only 0.4 to 0.6 of the four highest measured constants, those of Nb₂O₅, SrTa₂O₆, LaLuO₃ and a bismuth borate.", "electronic_dielectric_constant": 4.2, "static_dielectric_constant": 17.6, "mean_born_charges_e": {"Hf": 4.87, "Lu": 3.72, "O": -2.44, "Ti": 4.59}}, "notes_on_the_results": {"remarks": ["2 of the 6 melts showed Bragg peaks at first, and ended amorphous only when cooled again, faster.", "One melt gave no relaxation. The relaxation stalled."]}, "run_times": ["r²SCAN+rVV10 relaxation, perturbation theory with a field and Allen–Feldman sums in our DFT code (97 atoms): 834 s on 16 vCPUs (AMD EPYC)."]}